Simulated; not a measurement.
{"material": "ScNiGa₂ on AlAs(001)", "family": "metallic compounds on III–V and II–VI semiconductors", "design": {"semiconductor": "AlAs", "face": "(001)", "contact": "ScNiGa2"}, "name": "ScNiGa₂ on AlAs(001)", "semiconductor": "AlAs", "semiconductor_face": "(001)", "contact": "ScNiGa2", "contact_structure": "relaxed from COD 1522446", "contact_space_group": "Cmcm", "spin": "none, so any magnetic order is left out", "terminating_element": null, "segregated_element": null, "method": "Periodic cells of alternating semiconductor and contact, each with two interfaces and its own orientation of the contact, which takes the strain. The learned potential PET-MAD chose each cell's endings and arrangement. Our DFT code then relaxed all but the semiconductor's middle in r²SCAN (PAW, 480 eV). A barrier joins r²SCAN's Fermi level to the bulk's HSE06 band edges through the electrostatic potential in that middle, with spin–orbit coupling in the valence edge. It and the interface energy are means of the cell's two interfaces. The interface energy is against the bulk semiconductor and the strained contact, whose strain energy is the learned potential's, at the chemical potentials given, which are in the middle of any range that is left free, and against the pure element for any added atoms. That with no reservoir has each cell at the potentials that favour it least, of those that the two crystals allow. A relaxation has settled once its forces are under 0.12 eV/Å and the next step promises under 0.03 eV, or once they are under 0.35 eV/Å and two steps have gained under 0.03 eV.", "check_against_measurements": {"summary": "This method failed its comparison with measurements on such contacts. Against 47 published barriers of cleanly laid contacts on III–V crystals, nearly all pure metals and two on an antimony-covered face, it was 0.30 eV off (root mean square), and 0.19 eV too low on average. The difference between two contacts on one crystal was 0.22 eV off, which is worse than the 0.17 eV of predicting none, though the difference between two semiconductors under one metal did beat that. These compounds, the ordered alloys and interface energies are unchecked. So these values are this method's, and aren't known to be a real contact's.", "properties": {}}, "notes": ["arsenic's chemical potential is against its layers as r²SCAN relaxed them, which lie much further apart than in grey arsenic", "every interface is clean and at 0 K; the search lets the outer 3 to 4 Å of each crystal mix, which for a reactive metal can take up most or all of the contact, as that may be only 11 Å thick", "the search is short and can miss the lowest arrangement, and the barriers have no image lowering or band bending", "the k-mesh is shifted to leave out the zone's centre, so states at a band's very edge aren't sampled; a negative barrier means that the Fermi level lies in the band, and its size is rough", "VASP supplied the band edges' small steps from the k-mesh to the true extrema, and the spin–orbit shift"], "caution": "Some of these results are doubtful; see the notes after them.", "electron_barrier_eV": 0.59, "hole_barrier_eV": 1.4, "hse06_band_gap_eV": 1.99, "interface_energy_J_per_m2": 0.67, "interface_energy_with_no_reservoir_J_per_m2": 2.14, "values_are": "means over the cells", "cells_without_a_result": 0, "barrier_standard_error_eV": 0.1, "barrier_standard_error_is": "from these cells' scatter", "chemical_potentials_against_the_elements_eV": {"Al": -0.63, "As": -0.63, "Sc": -0.93, "Ni": -0.93, "Ga": -0.46}, "cells": [{"contact_face": "(010)", "contact_strains_percent": [0.0, -6.1], "area_angstrom2": 96.7, "formula": "Al48As54Ga32Ni16Sc24", "electron_barrier_eV": 0.58, "hole_barrier_eV": 1.41, "interface_energy_J_per_m2": 0.51, "k_mesh": [4, 2, 1], "largest_force_eV_per_angstrom": 0.06, "relaxation_settled": true, "thickest_mixed_layer_angstrom": 0.0, "contact_atoms": 72, "contact_atoms_over_3.6_angstrom_from_the_semiconductors": 52, "structure_from_the_learned_potential": {"lattice_angstrom": [[8.028, 0.0, 0.0], [0.0, 12.041, 0.0], [-2.002, -3.993, 36.192]], "species": ["Ni", "Ni", "Ni", "Ni", "Ga", "Ga", "Ga", "Ga", "Ga", "Ga", "Ga", "Ga", "Sc", "Sc", "Sc", "Sc", "Sc", "Sc", "Sc", "Sc", "As", "As", "As", "As", "As", "As", "Al", "Al", "Al", "Al", "Al", "Al", "As", "As", "As", "As", "As", "As", "Al", "Al", "Al", "Al", "Al", "Al", "As", "As", "As", "As", "As", "As", "Al", "Al", "Al", "Al", "Al", "Al", "As", "As", "As", "As", "As", "As", "Al", "Al", "Al", "Al", "Al", "Al", "As", "As", "As", "As", "As", "As", "Al", "Al", "Al", "Al", "Al", "Al", "As", "As", "As", "As", "As", "As", "Al", "Al", "Al", "Al", "Al", "Al", "As", "As", "As", "As", "As", "As", "Al", "Al", "Al", "Al", "Al", "Al", "As", "As", "As", "As", "As", "As", "Al", "Al", "Al", "Al", "Al", "Al", "As", "As", "As", "As", "As", "As", "Sc", "Sc", "Sc", "Sc", "Sc", "Sc", "Sc", "Sc", "Ga", "Ga", "Ga", "Ga", "Ga", "Ga", "Ga", "Ga", "Ni", "Ni", "Ni", "Ni", "Ni", "Ni", "Ni", "Ni", "Ga", "Ga", "Ga", "Ga", "Ga", "Ga", "Ga", "Ga", "Sc", "Sc", "Sc", "Sc", "Sc", "Sc", "Sc", "Sc", "Ga", "Ga", "Ga", "Ga", "Ga", "Ga", "Ga", "Ga", "Ni", "Ni", "Ni", "Ni"], "cartesian_positions_angstrom": [[4.005, 11.115, -15.157], [8.018, 4.95, -15.158], [4.004, 4.95, -15.158], [8.019, 11.114, -15.158], [1.997, 3.709, -14.896], [6.011, 3.709, -14.896], [1.998, 0.312, -14.896], [6.012, 0.312, -14.896], [6.013, 9.802, -14.616], [1.999, 9.802, -14.616], [6.013, 6.262, -14.617], [2.0, 6.262, -14.617], [8.018, 2.01, -14.202], [4.004, 2.009, -14.202], [8.02, 8.033, -13.525], [4.006, 8.033, -13.525], [2.002, 4.436, -12.343], [6.015, 4.435, -12.343], [1.999, 11.627, -12.343], [6.012, 11.627, -12.343], [8.036, 2.007, -11.55], [4.022, 2.007, -11.55], [8.02, 9.929, -11.433], [4.009, 6.13, -11.434], [4.006, 9.929, -11.433], [8.023, 6.13, -11.434], [2.015, 2.005, -10.015], [6.029, 2.005, -10.015], [2.002, 9.928, -9.904], [6.015, 9.928, -9.904], [6.017, 6.126, -9.905], [2.003, 6.126, -9.905], [2.008, 12.029, -8.589], [6.022, 12.029, -8.589], [2.008, 4.023, -8.59], [6.022, 4.023, -8.59], [2.002, 8.026, -8.417], [6.016, 8.026, -8.417], [8.029, 0.016, -7.136], [8.029, 3.998, -7.137], [4.015, 0.016, -7.136], [4.015, 3.998, -7.137], [8.023, 8.028, -7.019], [4.01, 8.028, -7.019], [4.014, 2.007, -5.705], [4.013, 5.988, -5.686], [4.013, 10.066, -5.685], [8.028, 2.007, -5.705], [8.027, 5.988, -5.686], [8.027, 10.066, -5.685], [6.021, 10.034, -4.257], [6.021, 2.007, -4.257], [6.021, 6.021, -4.257], [2.007, 10.034, -4.257], [2.007, 2.007, -4.257], [2.007, 6.021, -4.257], [6.021, 0.0, -2.838], [6.021, 4.014, -2.838], [6.021, 8.028, -2.838], [2.007, 12.041, -2.838], [2.007, 4.014, -2.838], [2.007, 8.028, -2.838], [0.0, 8.028, -1.419], [0.0, 0.0, -1.419], [0.0, 4.014, -1.419], [4.014, 8.028, -1.419], [4.014, 0.0, -1.419], [4.014, 4.014, -1.419], [0.0, 10.034, 0.0], [0.0, 2.007, 0.0], [0.0, 6.021, 0.0], [4.014, 10.034, 0.0], [4.014, 2.007, 0.0], [4.014, 6.021, 0.0], [2.007, 6.021, 1.419], [2.007, 10.034, 1.419], [2.007, 2.007, 1.419], [6.021, 6.021, 1.419], [6.021, 10.034, 1.419], [6.021, 2.007, 1.419], [2.007, 8.028, 2.838], [2.007, 0.0, 2.838], [2.007, 4.014, 2.838], [6.021, 8.028, 2.838], [6.021, 0.0, 2.838], [6.021, 4.014, 2.838], [4.014, 4.014, 4.257], [4.014, 8.028, 4.257], [4.014, 0.0, 4.257], [8.028, 4.014, 4.257], [8.028, 8.028, 4.257], [8.028, 0.0, 4.257], [4.014, 5.996, 5.673], [4.014, 10.035, 5.721], [4.014, 2.031, 5.676], [8.028, 5.996, 5.673], [8.028, 10.035, 5.721], [8.028, 2.031, 5.676], [6.02, 6.003, 7.07], [2.007, 6.003, 7.07], [6.021, 2.027, 7.073], [2.007, 2.027, 7.073], [2.007, 10.036, 7.161], [6.021, 10.036, 7.16], [6.023, 7.932, 8.51], [2.009, 7.932, 8.51], [6.023, 0.096, 8.515], [2.009, 0.096, 8.515], [2.006, 4.017, 8.589], [6.02, 4.017, 8.589], [4.016, 7.876, 9.914], [0.002, 7.876, 9.914], [4.016, 0.148, 9.921], [0.002, 0.148, 9.921], [4.014, 4.014, 10.007], [0.0, 4.014, 10.007], [8.027, 10.028, 10.994], [4.014, 10.028, 10.994], [4.012, 5.976, 11.66], [8.026, 5.976, 11.66], [4.014, 2.061, 11.662], [-0.0, 2.061, 11.662], [2.005, 4.026, 12.328], [6.019, 4.026, 12.328], [2.006, 10.072, 12.572], [6.02, 10.072, 12.572], [2.005, 6.97, 13.77], [6.018, 6.97, 13.771], [2.007, 1.1, 13.787], [6.02, 1.1, 13.787], [-0.002, 11.333, 14.419], [4.012, 11.333, 14.419], [4.011, 8.78, 14.422], [-0.003, 8.78, 14.422], [-0.002, 2.808, 14.543], [4.011, 5.261, 14.538], [4.012, 2.808, 14.543], [-0.003, 5.261, 14.538], [6.019, 4.035, 14.942], [2.005, 4.034, 14.942], [6.017, 10.055, 15.112], [2.004, 10.055, 15.112], [0.0, 1.056, 16.051], [0.0, 7.012, 16.047], [4.014, 1.056, 16.051], [4.014, 7.012, 16.047], [6.021, 2.314, 16.666], [6.021, 8.226, 16.63], [2.007, 2.314, 16.667], [2.007, 8.225, 16.63], [6.02, 11.885, 16.633], [6.021, 5.756, 16.664], [2.007, 11.884, 16.633], [2.008, 5.755, 16.664], [0.0, 10.057, 17.152], [0.001, 4.036, 17.435], [4.014, 10.057, 17.152], [4.015, 4.036, 17.435], [4.011, 1.064, 18.664], [4.011, 7.008, 18.662], [8.025, 1.064, 18.664], [8.025, 7.008, 18.662], [6.017, 11.316, 19.252], [6.015, 5.283, 19.527], [2.003, 11.316, 19.252], [2.001, 5.283, 19.527], [6.017, 8.802, 19.249], [6.015, 2.792, 19.526], [2.003, 8.802, 19.249], [2.002, 2.792, 19.526], [4.01, 10.058, 19.684], [4.008, 4.038, 20.023], [8.024, 10.058, 19.684], [8.022, 4.038, 20.022]]}, "structure_relaxed_in_r2scan": {"lattice_angstrom": [[8.028, 0.0, 0.0], [0.0, 12.041, 0.0], [-2.003, -3.997, 36.209]], "species": ["Ni", "Ni", "Ni", "Ni", "Ga", "Ga", "Ga", "Ga", "Ga", "Ga", "Ga", "Ga", "Sc", "Sc", "Sc", "Sc", "Sc", "Sc", "Sc", "Sc", "As", "As", "As", "As", "As", "As", "Al", "Al", "Al", "Al", "Al", "Al", "As", "As", "As", "As", "As", "As", "Al", "Al", "Al", "Al", "Al", "Al", "As", "As", "As", "As", "As", "As", "Al", "Al", "Al", "Al", "Al", "Al", "As", "As", "As", "As", "As", "As", "Al", "Al", "Al", "Al", "Al", "Al", "As", "As", "As", "As", "As", "As", "Al", "Al", "Al", "Al", "Al", "Al", "As", "As", "As", "As", "As", "As", "Al", "Al", "Al", "Al", "Al", "Al", "As", "As", "As", "As", "As", "As", "Al", "Al", "Al", "Al", "Al", "Al", "As", "As", "As", "As", "As", "As", "Al", "Al", "Al", "Al", "Al", "Al", "As", "As", "As", "As", "As", "As", "Sc", "Sc", "Sc", "Sc", "Sc", "Sc", "Sc", "Sc", "Ga", "Ga", "Ga", "Ga", "Ga", "Ga", "Ga", "Ga", "Ni", "Ni", "Ni", "Ni", "Ni", "Ni", "Ni", "Ni", "Ga", "Ga", "Ga", "Ga", "Ga", "Ga", "Ga", "Ga", "Sc", "Sc", "Sc", "Sc", "Sc", "Sc", "Sc", "Sc", "Ga", "Ga", "Ga", "Ga", "Ga", "Ga", "Ga", "Ga", "Ni", "Ni", "Ni", "Ni"], "cartesian_positions_angstrom": [[4.009, 11.112, -15.143], [8.022, 4.95, -15.143], [4.009, 4.95, -15.143], [8.022, 11.112, -15.143], [2.002, 3.691, -14.932], [6.016, 3.691, -14.932], [2.002, 0.33, -14.933], [6.016, 0.33, -14.933], [6.015, 9.812, -14.65], [2.001, 9.812, -14.65], [6.015, 6.25, -14.651], [2.001, 6.25, -14.651], [8.023, 2.01, -14.196], [4.009, 2.01, -14.196], [8.023, 8.031, -13.538], [4.009, 8.031, -13.538], [2.002, 4.466, -12.408], [6.016, 4.466, -12.408], [1.998, 11.596, -12.408], [6.012, 11.596, -12.408], [8.032, 2.01, -11.528], [4.018, 2.009, -11.528], [8.023, 9.922, -11.412], [4.011, 6.138, -11.412], [4.009, 9.921, -11.412], [8.025, 6.138, -11.412], [2.011, 2.009, -10.01], [6.025, 2.009, -10.01], [2.003, 9.939, -9.897], [6.017, 9.939, -9.897], [6.019, 6.12, -9.896], [2.005, 6.12, -9.896], [2.007, 12.038, -8.569], [6.021, 12.038, -8.569], [2.008, 4.02, -8.569], [6.021, 4.02, -8.569], [2.005, 8.029, -8.413], [6.019, 8.029, -8.412], [8.028, 0.012, -7.139], [8.028, 4.003, -7.138], [4.014, 0.012, -7.139], [4.014, 4.003, -7.138], [8.026, 8.028, -7.03], [4.012, 8.028, -7.03], [4.014, 2.007, -5.692], [4.014, 5.993, -5.672], [4.014, 10.063, -5.672], [8.027, 2.007, -5.692], [8.027, 5.993, -5.672], [8.027, 10.063, -5.672], [6.021, 10.034, -4.257], [6.021, 2.007, -4.257], [6.021, 6.021, -4.257], [2.007, 10.034, -4.257], [2.007, 2.007, -4.257], [2.007, 6.021, -4.257], [6.021, 0.0, -2.838], [6.021, 4.014, -2.838], [6.021, 8.028, -2.838], [2.007, 12.041, -2.838], [2.007, 4.014, -2.838], [2.007, 8.028, -2.838], [0.0, 8.028, -1.419], [0.0, 0.0, -1.419], [0.0, 4.014, -1.419], [4.014, 8.028, -1.419], [4.014, 0.0, -1.419], [4.014, 4.014, -1.419], [0.0, 10.034, 0.0], [0.0, 2.007, 0.0], [0.0, 6.021, 0.0], [4.014, 10.034, 0.0], [4.014, 2.007, 0.0], [4.014, 6.021, 0.0], [2.007, 6.021, 1.419], [2.007, 10.034, 1.419], [2.007, 2.007, 1.419], [6.021, 6.021, 1.419], [6.021, 10.034, 1.419], [6.021, 2.007, 1.419], [2.007, 8.028, 2.838], [2.007, 0.0, 2.838], [2.007, 4.014, 2.838], [6.021, 8.028, 2.838], [6.021, 0.0, 2.838], [6.021, 4.014, 2.838], [4.014, 4.014, 4.257], [4.014, 8.028, 4.257], [4.014, 0.0, 4.257], [8.028, 4.014, 4.257], [8.028, 8.028, 4.257], [8.028, 0.0, 4.257], [4.014, 5.998, 5.663], [4.014, 10.035, 5.702], [4.014, 2.031, 5.662], [8.028, 5.998, 5.663], [8.028, 10.035, 5.702], [8.028, 2.031, 5.662], [6.021, 6.001, 7.076], [2.007, 6.001, 7.076], [6.021, 2.032, 7.075], [2.007, 2.032, 7.075], [2.007, 10.039, 7.153], [6.021, 10.039, 7.153], [6.021, 7.949, 8.488], [2.008, 7.949, 8.488], [6.022, 0.087, 8.49], [2.008, 0.087, 8.49], [2.007, 4.017, 8.57], [6.021, 4.017, 8.57], [4.014, 7.896, 9.907], [0.001, 7.896, 9.907], [4.015, 0.147, 9.909], [0.001, 0.147, 9.909], [4.014, 4.02, 10.006], [0.0, 4.02, 10.006], [8.028, 10.04, 10.996], [4.014, 10.04, 10.996], [4.013, 6.004, 11.62], [8.027, 6.004, 11.62], [4.013, 2.042, 11.621], [-0.0, 2.042, 11.621], [2.007, 4.025, 12.349], [6.02, 4.025, 12.349], [2.007, 10.051, 12.623], [6.021, 10.05, 12.623], [2.005, 6.95, 13.751], [6.019, 6.95, 13.751], [2.005, 1.108, 13.759], [6.019, 1.108, 13.759], [-0.001, 11.347, 14.422], [4.012, 11.347, 14.422], [4.012, 8.754, 14.42], [-0.002, 8.754, 14.42], [-0.002, 2.804, 14.578], [4.012, 5.259, 14.579], [4.012, 2.804, 14.579], [-0.002, 5.259, 14.579], [6.019, 4.032, 14.939], [2.005, 4.032, 14.939], [6.019, 10.054, 15.142], [2.005, 10.054, 15.142], [-0.001, 1.05, 16.066], [-0.001, 7.013, 16.066], [4.012, 1.05, 16.066], [4.012, 7.013, 16.066], [6.02, 2.314, 16.689], [6.019, 8.22, 16.629], [2.006, 2.314, 16.689], [2.006, 8.22, 16.629], [6.019, 11.887, 16.633], [6.02, 5.752, 16.688], [2.006, 11.887, 16.633], [2.006, 5.752, 16.688], [-0.002, 10.053, 17.137], [-0.001, 4.033, 17.471], [4.012, 10.053, 17.137], [4.013, 4.033, 17.471], [4.012, 1.052, 18.679], [4.012, 7.014, 18.679], [8.026, 1.053, 18.679], [8.026, 7.014, 18.679], [6.019, 11.314, 19.269], [6.019, 5.278, 19.544], [2.005, 11.314, 19.269], [2.005, 5.278, 19.544], [6.019, 8.794, 19.269], [6.019, 2.79, 19.543], [2.005, 8.794, 19.269], [2.005, 2.79, 19.543], [4.012, 10.054, 19.653], [4.012, 4.034, 20.033], [8.025, 10.054, 19.653], [8.026, 4.034, 20.033]]}}, {"contact_face": "(021)", "contact_strains_percent": [6.1, -5.2], "area_angstrom2": 96.7, "formula": "Al48As54Ga36Ni18Sc28", "electron_barrier_eV": 0.43, "hole_barrier_eV": 1.56, "interface_energy_J_per_m2": 0.51, "rough_electron_barriers_at_the_semiconductors_upper_and_lower_faces_from_the_field_in_its_middle_eV": [0.65, 0.22], "k_mesh": [4, 2, 1], "largest_force_eV_per_angstrom": 0.117, "relaxation_settled": true, "thickest_mixed_layer_angstrom": 1.9, "contact_atoms": 82, "contact_atoms_over_3.6_angstrom_from_the_semiconductors": 50, "structure_from_the_learned_potential": {"lattice_angstrom": [[-8.028, 0.0, 0.0], [-4.014, -12.041, 0.0], [-1.42, -2.361, 37.885]], "species": ["Ga", "Ga", "Ga", "Ga", "Ga", "Ga", "Ni", "Ni", "Ni", "Ga", "Ga", "Ni", "Ga", "Ni", "Ga", "Ga", "Ga", "Ni", "Sc", "Sc", "Sc", "Sc", "Sc", "Sc", "As", "As", "As", "As", "As", "As", "Sc", "Sc", "Al", "Al", "Al", "Al", "Al", "Al", "As", "As", "As", "As", "As", "As", "Al", "Al", "Al", "Al", "Al", "Al", "As", "As", "As", "As", "As", "As", "Al", "Al", "Al", "Al", "Al", "Al", "As", "As", "As", "As", "As", "As", "Al", "Al", "Al", "Al", "Al", "Al", "As", "As", "As", "As", "As", "As", "Al", "Al", "Al", "Al", "Al", "Al", "As", "As", "As", "As", "As", "As", "Al", "Al", "Al", "Al", "Al", "Al", "As", "As", "As", "As", "As", "As", "Al", "Al", "Al", "Al", "Al", "Al", "As", "As", "As", "As", "As", "As", "Al", "Al", "Al", "Al", "Al", "Sc", "As", "As", "As", "Sc", "As", "As", "As", "Al", "Sc", "Sc", "Sc", "Sc", "Sc", "Sc", "Ni", "Ga", "Ni", "Ga", "Ga", "Ga", "Ga", "Ga", "Ni", "Ni", "Ni", "Ga", "Ni", "Ga", "Ga", "Ga", "Ga", "Ga", "Sc", "Sc", "Sc", "Sc", "Sc", "Sc", "Ga", "Ga", "Ga", "Ga", "Ga", "Ga", "Ni", "Ni", "Ni", "Ni", "Ni", "Ni", "Ga", "Ga", "Ga", "Ga", "Ga", "Ga", "Sc", "Sc", "Sc", "Sc", "Sc", "Sc"], "cartesian_positions_angstrom": [[-6.106, -7.287, -15.973], [-7.433, -3.277, -15.985], [-4.677, -11.285, -15.939], [-9.91, -8.391, -15.831], [-3.216, -4.317, -15.735], [-4.507, -0.292, -15.749], [-5.533, -4.914, -15.642], [-6.826, -0.921, -15.678], [-4.18, -8.936, -15.564], [-5.437, -2.713, -14.55], [-4.201, -6.744, -14.475], [-9.935, -6.165, -14.442], [-10.679, -10.869, -14.484], [-3.138, -2.112, -14.388], [-7.995, -7.786, -14.398], [-6.528, -11.787, -14.34], [-1.275, -3.728, -14.321], [-8.41, -10.18, -14.199], [-7.143, -5.263, -13.597], [-8.336, -1.233, -13.453], [-5.762, -9.271, -13.419], [-10.472, -8.547, -12.977], [-3.862, -4.489, -12.79], [-4.787, -0.571, -12.77], [-6.364, -2.845, -12.126], [-5.52, -6.771, -12.082], [-9.579, -6.141, -12.032], [-2.694, -2.151, -11.91], [-4.002, -10.585, -11.67], [-8.146, -10.131, -11.628], [-8.764, -3.792, -11.169], [-7.758, -7.616, -10.79], [-5.935, -10.135, -10.163], [-10.15, -10.132, -10.076], [-6.814, -2.019, -9.819], [-2.633, -5.942, -9.745], [-5.182, -6.006, -9.749], [-1.492, -1.706, -9.709], [-9.951, -8.079, -8.634], [-6.003, -8.105, -8.617], [-6.053, -0.023, -8.578], [-6.077, -4.027, -8.565], [-1.967, -3.911, -8.504], [-6.081, -11.852, -8.428], [-3.956, -8.033, -7.146], [-4.046, -3.964, -7.148], [-4.015, -11.998, -7.077], [-7.994, -8.064, -7.095], [-4.092, -0.021, -7.083], [-8.019, -4.062, -7.049], [-8.027, -6.07, -5.678], [-8.025, -2.001, -5.701], [-4.011, -6.005, -5.748], [-4.02, -2.009, -5.684], [-8.041, -10.056, -5.689], [-4.001, -10.003, -5.684], [-6.021, -10.034, -4.257], [-6.021, -6.021, -4.257], [-10.034, -10.034, -4.257], [-2.007, -6.021, -4.257], [-2.007, -2.007, -4.257], [-6.021, -2.007, -4.257], [-6.021, -8.028, -2.838], [-6.021, -4.014, -2.838], [-10.034, -8.028, -2.838], [-2.007, -4.014, -2.838], [-2.007, 0.0, -2.838], [-6.021, 0.0, -2.838], [-4.014, -12.041, -1.419], [-4.014, -8.028, -1.419], [-8.028, -12.041, -1.419], [-8.028, -8.028, -1.419], [-8.028, -4.014, -1.419], [-4.014, -4.014, -1.419], [-4.014, -10.034, 0.0], [-4.014, -6.021, 0.0], [-8.028, -10.034, 0.0], [-8.028, -6.021, 0.0], [-8.028, -2.007, 0.0], [-4.014, -2.007, 0.0], [-6.021, -2.007, 1.419], [-10.034, -10.034, 1.419], [-2.007, -2.007, 1.419], [-6.021, -10.034, 1.419], [-6.021, -6.021, 1.419], [-2.007, -6.021, 1.419], [-10.034, -12.041, 2.838], [-10.034, -8.028, 2.838], [-6.021, -12.041, 2.838], [-6.021, -8.028, 2.838], [-6.021, -4.014, 2.838], [-2.007, -4.014, 2.838], [-4.014, -4.014, 4.257], [-8.028, -12.041, 4.257], [-8.028, -4.014, 4.257], [-4.014, -12.041, 4.257], [-4.014, -8.028, 4.257], [-8.028, -8.028, 4.257], [-3.989, -1.988, 5.678], [-8.081, -10.057, 5.679], [-8.001, -1.994, 5.701], [-4.026, -10.057, 5.698], [-3.982, -6.024, 5.696], [-8.044, -6.008, 5.694], [-6.069, -10.169, 7.047], [-6.01, -5.897, 7.051], [-1.995, -2.012, 7.108], [-5.973, -2.002, 7.111], [-10.06, -10.112, 7.137], [-1.998, -5.987, 7.162], [-6.214, -8.048, 8.266], [-1.788, -3.972, 8.534], [-10.182, -8.095, 8.56], [-5.799, -3.967, 8.562], [-2.04, -0.03, 8.624], [-6.011, -0.038, 8.656], [-4.384, -8.021, 9.754], [-8.036, -8.105, 9.837], [-3.747, -3.922, 9.977], [-4.03, -11.827, 10.046], [-4.024, -0.102, 10.144], [-7.766, -3.551, 10.209], [-8.371, -6.022, 11.137], [-4.037, -6.069, 11.218], [-4.451, -9.827, 11.45], [-10.281, -8.108, 11.596], [-8.375, -10.083, 11.666], [-3.67, -2.072, 11.75], [-7.841, -1.398, 11.956], [-6.222, -5.241, 12.13], [-6.289, -11.728, 12.772], [-9.231, -3.849, 13.023], [-7.526, -7.786, 13.112], [-10.953, -10.941, 13.42], [-5.838, -2.678, 13.437], [-4.417, -6.846, 13.82], [-2.992, -1.992, 14.29], [-10.146, -8.335, 14.352], [-8.254, -10.034, 14.323], [-4.791, -0.333, 14.357], [-3.587, -4.342, 14.402], [-0.673, -1.431, 14.485], [-7.215, -5.424, 14.519], [-5.884, -9.489, 14.54], [-9.607, -5.95, 14.657], [-4.528, -11.271, 15.612], [-7.317, -3.22, 15.664], [-6.848, -11.843, 15.758], [-5.923, -7.293, 15.836], [-1.615, -3.777, 15.877], [-8.243, -7.866, 15.89], [-6.693, -0.873, 15.937], [-3.958, -8.908, 16.048], [-5.372, -4.859, 16.089], [-4.313, -2.328, 16.666], [-9.621, -10.415, 16.65], [-3.002, -6.384, 16.791], [-6.44, -9.52, 17.482], [-7.822, -5.504, 17.422], [-1.108, -1.47, 17.452], [-6.808, -2.992, 18.07], [-4.111, -11.009, 18.062], [-5.495, -6.987, 18.182], [-3.877, -0.044, 18.274], [-9.244, -8.116, 18.286], [-2.589, -4.019, 18.294], [-6.211, -0.608, 18.327], [-3.549, -8.626, 18.449], [-4.892, -4.598, 18.437], [-2.586, -1.855, 19.557], [-7.944, -9.921, 19.548], [-9.318, -5.895, 19.517], [-4.926, -2.41, 19.643], [-10.263, -10.494, 19.643], [-3.615, -6.426, 19.713], [-6.014, -11.524, 19.86], [-7.391, -7.514, 19.85], [-8.697, -3.523, 19.805], [-6.374, -5.002, 20.481], [-7.694, -1.018, 20.407], [-5.054, -9.002, 20.506], [-4.51, -0.132, 21.26], [-9.887, -8.15, 21.204], [-3.16, -4.088, 21.233]]}, "structure_relaxed_in_r2scan": {"lattice_angstrom": [[-8.028, 0.0, 0.0], [-4.014, -12.041, 0.0], [-1.443, -2.375, 37.836]], "species": ["Ga", "Ga", "Ga", "Ga", "Ga", "Ga", "Ni", "Ni", "Ni", "Ga", "Ga", "Ni", "Ga", "Ni", "Ga", "Ga", "Ga", "Ni", "Sc", "Sc", "Sc", "Sc", "Sc", "Sc", "As", "As", "As", "As", "As", "As", "Sc", "Sc", "Al", "Al", "Al", "Al", "Al", "Al", "As", "As", "As", "As", "As", "As", "Al", "Al", "Al", "Al", "Al", "Al", "As", "As", "As", "As", "As", "As", "Al", "Al", "Al", "Al", "Al", "Al", "As", "As", "As", "As", "As", "As", "Al", "Al", "Al", "Al", "Al", "Al", "As", "As", "As", "As", "As", "As", "Al", "Al", "Al", "Al", "Al", "Al", "As", "As", "As", "As", "As", "As", "Al", "Al", "Al", "Al", "Al", "Al", "As", "As", "As", "As", "As", "As", "Al", "Al", "Al", "Al", "Al", "Al", "As", "As", "As", "As", "As", "As", "Al", "Al", "Al", "Al", "Al", "Sc", "As", "As", "As", "Sc", "As", "As", "As", "Al", "Sc", "Sc", "Sc", "Sc", "Sc", "Sc", "Ni", "Ga", "Ni", "Ga", "Ga", "Ga", "Ga", "Ga", "Ni", "Ni", "Ni", "Ga", "Ni", "Ga", "Ga", "Ga", "Ga", "Ga", "Sc", "Sc", "Sc", "Sc", "Sc", "Sc", "Ga", "Ga", "Ga", "Ga", "Ga", "Ga", "Ni", "Ni", "Ni", "Ni", "Ni", "Ni", "Ga", "Ga", "Ga", "Ga", "Ga", "Ga", "Sc", "Sc", "Sc", "Sc", "Sc", "Sc"], "cartesian_positions_angstrom": [[-6.096, -7.292, -15.929], [-7.425, -3.274, -15.967], [-4.672, -11.279, -15.89], [-9.877, -8.377, -15.827], [-3.192, -4.297, -15.715], [-4.491, -0.274, -15.739], [-5.515, -4.919, -15.628], [-6.807, -0.933, -15.66], [-4.15, -8.938, -15.545], [-5.416, -2.73, -14.553], [-4.191, -6.747, -14.461], [-9.934, -6.157, -14.424], [-10.641, -10.879, -14.51], [-3.124, -2.125, -14.322], [-8.0, -7.781, -14.346], [-6.532, -11.794, -14.311], [-1.255, -3.732, -14.291], [-8.404, -10.179, -14.108], [-7.122, -5.255, -13.568], [-8.366, -1.22, -13.428], [-5.758, -9.282, -13.421], [-10.465, -8.565, -13.005], [-3.857, -4.485, -12.805], [-4.811, -0.579, -12.782], [-6.366, -2.848, -12.095], [-5.478, -6.762, -12.054], [-9.598, -6.162, -12.04], [-2.742, -2.115, -11.863], [-4.003, -10.611, -11.661], [-8.147, -10.194, -11.618], [-8.802, -3.774, -11.275], [-7.748, -7.631, -10.899], [-5.956, -10.123, -10.186], [-10.149, -10.121, -10.1], [-6.817, -2.039, -9.813], [-2.604, -5.95, -9.739], [-5.182, -6.018, -9.729], [-1.512, -1.738, -9.695], [-9.977, -8.093, -8.609], [-6.026, -8.103, -8.606], [-6.058, -0.018, -8.591], [-6.066, -4.026, -8.539], [-1.967, -3.915, -8.48], [-6.075, -11.847, -8.436], [-3.981, -8.04, -7.156], [-4.04, -3.971, -7.141], [-4.01, -11.99, -7.09], [-8.011, -8.07, -7.108], [-4.092, -0.02, -7.103], [-8.01, -4.063, -7.058], [-8.029, -6.07, -5.671], [-8.025, -1.999, -5.691], [-4.014, -6.016, -5.731], [-4.019, -2.007, -5.672], [-8.04, -10.057, -5.679], [-4.004, -10.002, -5.668], [-6.021, -10.034, -4.257], [-6.021, -6.021, -4.257], [-10.034, -10.034, -4.257], [-2.007, -6.021, -4.257], [-2.007, -2.007, -4.257], [-6.021, -2.007, -4.257], [-6.021, -8.028, -2.838], [-6.021, -4.014, -2.838], [-10.034, -8.028, -2.838], [-2.007, -4.014, -2.838], [-2.007, 0.0, -2.838], [-6.021, 0.0, -2.838], [-4.014, -12.041, -1.419], [-4.014, -8.028, -1.419], [-8.028, -12.041, -1.419], [-8.028, -8.028, -1.419], [-8.028, -4.014, -1.419], [-4.014, -4.014, -1.419], [-4.014, -10.034, 0.0], [-4.014, -6.021, 0.0], [-8.028, -10.034, 0.0], [-8.028, -6.021, 0.0], [-8.028, -2.007, 0.0], [-4.014, -2.007, 0.0], [-6.021, -2.007, 1.419], [-10.034, -10.034, 1.419], [-2.007, -2.007, 1.419], [-6.021, -10.034, 1.419], [-6.021, -6.021, 1.419], [-2.007, -6.021, 1.419], [-10.034, -12.041, 2.838], [-10.034, -8.028, 2.838], [-6.021, -12.041, 2.838], [-6.021, -8.028, 2.838], [-6.021, -4.014, 2.838], [-2.007, -4.014, 2.838], [-4.014, -4.014, 4.257], [-8.028, -12.041, 4.257], [-8.028, -4.014, 4.257], [-4.014, -12.041, 4.257], [-4.014, -8.028, 4.257], [-8.028, -8.028, 4.257], [-3.995, -1.992, 5.659], [-8.08, -10.054, 5.668], [-8.005, -1.996, 5.689], [-4.026, -10.058, 5.685], [-3.995, -6.022, 5.679], [-8.046, -6.009, 5.68], [-6.066, -10.161, 7.059], [-6.018, -5.907, 7.074], [-2.005, -2.012, 7.111], [-5.975, -2.01, 7.115], [-10.061, -10.113, 7.145], [-2.007, -5.988, 7.158], [-6.214, -8.049, 8.28], [-1.832, -3.976, 8.522], [-10.193, -8.086, 8.529], [-5.786, -3.964, 8.556], [-2.049, -0.036, 8.609], [-6.001, -0.051, 8.632], [-4.376, -8.045, 9.771], [-8.06, -8.12, 9.822], [-3.756, -3.92, 10.033], [-4.025, -11.885, 10.03], [-4.029, -0.101, 10.17], [-7.791, -3.584, 10.188], [-8.367, -6.036, 11.12], [-4.056, -6.079, 11.216], [-4.404, -9.9, 11.396], [-10.271, -8.115, 11.632], [-8.357, -10.061, 11.648], [-3.636, -2.064, 11.754], [-7.831, -1.444, 11.941], [-6.244, -5.246, 12.131], [-6.264, -11.656, 12.812], [-9.153, -3.832, 13.086], [-7.562, -7.731, 13.172], [-10.934, -10.923, 13.426], [-5.806, -2.673, 13.432], [-4.375, -6.818, 13.855], [-2.978, -1.982, 14.233], [-10.16, -8.329, 14.366], [-8.266, -10.005, 14.294], [-4.779, -0.322, 14.331], [-3.557, -4.328, 14.39], [-0.666, -1.4, 14.488], [-7.198, -5.383, 14.52], [-5.887, -9.444, 14.568], [-9.589, -5.962, 14.666], [-4.538, -11.246, 15.605], [-7.311, -3.192, 15.665], [-6.863, -11.831, 15.756], [-5.941, -7.27, 15.84], [-1.61, -3.776, 15.877], [-8.256, -7.866, 15.904], [-6.689, -0.848, 15.913], [-3.962, -8.891, 16.064], [-5.35, -4.853, 16.074], [-4.326, -2.31, 16.628], [-9.62, -10.412, 16.625], [-3.004, -6.374, 16.803], [-6.436, -9.52, 17.478], [-7.816, -5.504, 17.387], [-1.097, -1.467, 17.44], [-6.804, -2.994, 18.062], [-4.099, -11.007, 18.049], [-5.493, -6.988, 18.181], [-3.895, -0.047, 18.272], [-9.255, -8.121, 18.287], [-2.606, -3.998, 18.283], [-6.231, -0.622, 18.312], [-3.549, -8.634, 18.461], [-4.899, -4.603, 18.424], [-2.568, -1.84, 19.547], [-7.936, -9.92, 19.541], [-9.319, -5.888, 19.479], [-4.912, -2.415, 19.623], [-10.252, -10.512, 19.629], [-3.615, -6.422, 19.704], [-6.026, -11.517, 19.842], [-7.405, -7.513, 19.831], [-8.715, -3.526, 19.784], [-6.394, -4.999, 20.444], [-7.725, -1.022, 20.384], [-5.076, -8.986, 20.494], [-4.511, -0.142, 21.281], [-9.889, -8.157, 21.209], [-3.173, -4.086, 21.24]]}}, {"contact_face": "(001)", "contact_strains_percent": [5.0, -3.5], "area_angstrom2": 96.7, "formula": "Al49As55Ga50Ni28Sc31", "electron_barrier_eV": 0.77, "hole_barrier_eV": 1.22, "interface_energy_J_per_m2": 1.0, "rough_electron_barriers_at_the_semiconductors_upper_and_lower_faces_from_the_field_in_its_middle_eV": [0.83, 0.71], "k_mesh": [4, 2, 1], "largest_force_eV_per_angstrom": 0.064, "relaxation_settled": true, "thickest_mixed_layer_angstrom": 1.0, "contact_atoms": 109, "contact_atoms_over_3.6_angstrom_from_the_semiconductors": 81, "structure_from_the_learned_potential": {"lattice_angstrom": [[8.028, 0.0, 0.0], [0.0, 12.041, 0.0], [-3.507, 3.153, 42.331]], "species": ["Sc", "Sc", "Ni", "Ni", "Sc", "Ni", "Ni", "Sc", "Ni", "Sc", "Ga", "Ga", "Ga", "Ga", "Ga", "Ga", "Ga", "Ga", "Ga", "Ga", "Ni", "Ni", "Sc", "Sc", "Ni", "Sc", "Ni", "Sc", "Sc", "Al", "As", "As", "As", "Sc", "As", "As", "As", "Al", "Al", "Al", "Al", "Al", "Al", "As", "As", "As", "As", "As", "As", "Al", "Al", "Al", "Al", "Al", "Al", "As", "As", "As", "As", "As", "As", "Al", "Al", "Al", "Al", "Al", "Al", "As", "As", "As", "As", "As", "As", "Al", "Al", "Al", "Al", "Al", "Al", "As", "As", "As", "As", "As", "As", "Al", "Al", "Al", "Al", "Al", "Al", "As", "As", "As", "As", "As", "As", "Al", "Al", "Al", "Al", "Al", "Al", "As", "As", "As", "As", "As", "As", "Al", "Al", "Al", "Al", "Al", "Al", "As", "As", "As", "As", "As", "As", "Al", "Al", "Al", "Al", "Al", "Al", "As", "As", "As", "As", "As", "As", "As", "Sc", "Ni", "Sc", "Ni", "Sc", "Sc", "Sc", "Ni", "Ni", "Ga", "Ga", "Ga", "Ga", "Ga", "Ga", "Ga", "Ga", "Ga", "Ga", "Sc", "Ni", "Sc", "Ni", "Sc", "Ni", "Sc", "Ni", "Ni", "Sc", "Ga", "Ga", "Ga", "Ga", "Ga", "Ga", "Ga", "Ga", "Ga", "Ga", "Sc", "Sc", "Sc", "Sc", "Sc", "Ni", "Ni", "Ni", "Ni", "Ni", "Ga", "Ga", "Ga", "Ga", "Ga", "Ga", "Ga", "Ga", "Ga", "Ga", "Sc", "Sc", "Sc", "Sc", "Sc", "Ni", "Ni", "Ni", "Ni", "Ni", "Ga", "Ga", "Ga", "Ga", "Ga", "Ga", "Ga", "Ga", "Ga", "Ga"], "cartesian_positions_angstrom": [[6.916, 9.808, -16.466], [3.666, 0.227, -16.428], [3.802, 9.463, -16.396], [2.212, 4.606, -16.353], [5.221, 5.024, -16.348], [7.035, 7.05, -16.355], [0.738, 11.861, -16.338], [2.07, 7.385, -16.327], [5.475, 2.261, -16.325], [0.413, 2.568, -16.241], [6.766, 0.417, -15.131], [4.956, 7.762, -15.107], [0.203, 5.311, -15.068], [3.459, 2.929, -15.033], [1.919, 10.186, -14.935], [4.902, 10.56, -14.6], [0.136, 8.267, -14.538], [3.122, 5.676, -14.317], [6.383, 3.457, -14.313], [1.748, 0.881, -14.305], [7.686, 1.722, -13.401], [6.126, 8.928, -13.376], [4.875, 1.139, -13.358], [6.272, 6.29, -13.204], [1.127, 6.502, -13.184], [1.471, 3.584, -13.018], [4.278, 4.008, -12.999], [3.116, 8.346, -12.989], [7.863, 11.022, -12.704], [2.691, 11.316, -12.445], [7.996, 8.293, -12.047], [5.033, 10.48, -11.986], [4.17, 5.954, -11.525], [6.317, 3.597, -11.467], [0.245, 5.33, -11.346], [3.817, 2.228, -11.274], [7.829, 1.375, -11.157], [1.319, 10.255, -10.219], [6.607, 10.161, -9.982], [2.186, 5.998, -9.967], [6.177, 6.104, -9.953], [1.835, 2.001, -9.804], [5.766, 1.709, -9.645], [2.015, 8.156, -8.789], [6.089, 8.113, -8.623], [6.051, 3.982, -8.547], [1.974, 11.997, -8.499], [2.023, 4.048, -8.467], [5.935, 11.835, -8.296], [3.996, 8.068, -7.244], [0.075, 8.044, -7.184], [4.031, 4.011, -7.083], [0.017, 4.05, -7.07], [0.008, 0.011, -7.03], [3.895, 11.964, -6.995], [4.014, 1.994, -5.68], [4.015, 6.066, -5.742], [3.996, 9.955, -5.661], [8.029, 2.035, -5.668], [8.031, 6.068, -5.701], [8.041, 10.011, -5.687], [6.021, 10.034, -4.257], [6.021, 2.007, -4.257], [6.021, 6.021, -4.257], [2.007, 10.034, -4.257], [2.007, 2.007, -4.257], [2.007, 6.021, -4.257], [6.021, 0.0, -2.838], [6.021, 4.014, -2.838], [6.021, 8.028, -2.838], [2.007, 12.041, -2.838], [2.007, 4.014, -2.838], [2.007, 8.028, -2.838], [0.0, 8.028, -1.419], [0.0, 0.0, -1.419], [0.0, 4.014, -1.419], [4.014, 8.028, -1.419], [4.014, 0.0, -1.419], [4.014, 4.014, -1.419], [0.0, 10.034, 0.0], [0.0, 2.007, 0.0], [0.0, 6.021, 0.0], [4.014, 10.034, 0.0], [4.014, 2.007, 0.0], [4.014, 6.021, 0.0], [2.007, 6.021, 1.419], [2.007, 10.034, 1.419], [2.007, 2.007, 1.419], [6.021, 6.021, 1.419], [6.021, 10.034, 1.419], [6.021, 2.007, 1.419], [2.007, 8.028, 2.838], [2.007, 0.0, 2.838], [2.007, 4.014, 2.838], [6.021, 8.028, 2.838], [6.021, 0.0, 2.838], [6.021, 4.014, 2.838], [4.014, 4.014, 4.257], [4.014, 8.028, 4.257], [4.014, 0.0, 4.257], [8.028, 4.014, 4.257], [8.028, 8.028, 4.257], [8.028, 0.0, 4.257], [4.014, 6.011, 5.685], [4.044, 10.023, 5.689], [4.05, 2.012, 5.704], [7.984, 6.028, 5.673], [8.008, 10.036, 5.672], [8.019, 2.012, 5.691], [1.977, 6.07, 7.041], [2.001, 10.012, 7.042], [2.015, 1.997, 7.072], [6.003, 5.993, 7.136], [6.04, 10.041, 7.15], [6.045, 2.003, 7.17], [1.952, 4.061, 8.429], [2.142, 12.004, 8.428], [1.889, 8.036, 8.49], [5.922, 7.994, 8.573], [6.172, 0.001, 8.615], [6.038, 4.016, 8.66], [3.888, 4.286, 9.877], [4.094, 0.077, 9.933], [3.868, 8.212, 9.935], [0.263, 11.884, 9.977], [7.919, 7.905, 9.984], [0.1, 3.998, 10.04], [3.681, 2.251, 11.226], [1.059, 1.886, 11.318], [3.51, 6.236, 11.341], [0.187, 9.847, 11.389], [4.122, 10.176, 11.47], [7.851, 5.896, 11.706], [6.344, 1.237, 12.083], [1.958, 8.336, 12.761], [1.875, 5.618, 13.063], [6.352, 10.609, 13.073], [5.021, 2.852, 13.193], [3.228, 0.58, 13.213], [5.154, 5.664, 13.209], [8.01, 3.466, 13.211], [0.356, 0.708, 13.258], [3.532, 10.034, 13.699], [3.089, 3.78, 14.264], [1.354, 10.829, 14.316], [0.026, 6.242, 14.443], [4.928, 8.353, 14.512], [6.313, 1.24, 14.565], [3.007, 6.488, 15.031], [7.746, 8.834, 15.036], [6.092, 3.989, 15.11], [1.432, 1.729, 15.11], [4.71, 11.34, 15.259], [2.78, 9.259, 16.306], [2.572, 11.968, 16.356], [1.204, 4.405, 16.354], [7.425, 2.373, 16.371], [4.268, 2.027, 16.386], [4.171, 4.756, 16.392], [7.612, 11.602, 16.389], [5.825, 9.535, 16.445], [1.027, 7.187, 16.402], [6.023, 6.739, 16.453], [6.187, 4.046, 17.676], [7.84, 8.877, 17.647], [1.382, 1.646, 17.661], [3.005, 6.488, 17.645], [4.6, 11.29, 17.728], [7.994, 6.069, 18.308], [1.552, 10.89, 18.292], [3.124, 3.678, 18.318], [4.724, 8.473, 18.3], [6.34, 1.266, 18.288], [1.77, 8.152, 19.581], [3.358, 0.935, 19.605], [4.963, 5.742, 19.591], [6.6, 10.545, 19.585], [0.155, 3.335, 19.577], [5.142, 2.971, 19.594], [6.757, 7.784, 19.565], [0.333, 0.563, 19.574], [1.942, 5.39, 19.588], [3.541, 10.196, 19.601], [7.96, 6.084, 20.872], [1.534, 10.895, 20.866], [3.14, 3.674, 20.873], [4.756, 8.481, 20.865], [6.366, 1.262, 20.862], [6.214, 4.069, 21.497], [7.812, 8.869, 21.494], [1.38, 1.657, 21.494], [2.996, 6.478, 21.508], [4.612, 11.287, 21.496], [4.395, 1.988, 22.766], [5.98, 6.805, 22.787], [7.584, 11.622, 22.778], [1.17, 4.409, 22.778], [2.773, 9.216, 22.773], [0.998, 7.173, 22.79], [2.607, 11.989, 22.78], [4.209, 4.768, 22.774], [5.812, 9.567, 22.78], [7.417, 2.362, 22.786], [6.191, 4.088, 24.06], [7.791, 8.866, 24.064], [1.392, 1.658, 24.045], [3.004, 6.479, 24.084], [4.621, 11.261, 24.048], [7.967, 6.081, 24.711], [1.523, 10.894, 24.685], [3.171, 3.682, 24.687], [4.738, 8.474, 24.704], [6.349, 1.25, 24.71]]}, "structure_relaxed_in_r2scan": {"lattice_angstrom": [[8.028, 0.0, 0.0], [0.0, 12.041, 0.0], [-3.478, 3.174, 42.332]], "species": ["Sc", "Sc", "Ni", "Ni", "Sc", "Ni", "Ni", "Sc", "Ni", "Sc", "Ga", "Ga", "Ga", "Ga", "Ga", "Ga", "Ga", "Ga", "Ga", "Ga", "Ni", "Ni", "Sc", "Sc", "Ni", "Sc", "Ni", "Sc", "Sc", "Al", "As", "As", "As", "Sc", "As", "As", "As", "Al", "Al", "Al", "Al", "Al", "Al", "As", "As", "As", "As", "As", "As", "Al", "Al", "Al", "Al", "Al", "Al", "As", "As", "As", "As", "As", "As", "Al", "Al", "Al", "Al", "Al", "Al", "As", "As", "As", "As", "As", "As", "Al", "Al", "Al", "Al", "Al", "Al", "As", "As", "As", "As", "As", "As", "Al", "Al", "Al", "Al", "Al", "Al", "As", "As", "As", "As", "As", "As", "Al", "Al", "Al", "Al", "Al", "Al", "As", "As", "As", "As", "As", "As", "Al", "Al", "Al", "Al", "Al", "Al", "As", "As", "As", "As", "As", "As", "Al", "Al", "Al", "Al", "Al", "Al", "As", "As", "As", "As", "As", "As", "As", "Sc", "Ni", "Sc", "Ni", "Sc", "Sc", "Sc", "Ni", "Ni", "Ga", "Ga", "Ga", "Ga", "Ga", "Ga", "Ga", "Ga", "Ga", "Ga", "Sc", "Ni", "Sc", "Ni", "Sc", "Ni", "Sc", "Ni", "Ni", "Sc", "Ga", "Ga", "Ga", "Ga", "Ga", "Ga", "Ga", "Ga", "Ga", "Ga", "Sc", "Sc", "Sc", "Sc", "Sc", "Ni", "Ni", "Ni", "Ni", "Ni", "Ga", "Ga", "Ga", "Ga", "Ga", "Ga", "Ga", "Ga", "Ga", "Ga", "Sc", "Sc", "Sc", "Sc", "Sc", "Ni", "Ni", "Ni", "Ni", "Ni", "Ga", "Ga", "Ga", "Ga", "Ga", "Ga", "Ga", "Ga", "Ga", "Ga"], "cartesian_positions_angstrom": [[6.902, 9.792, -16.466], [3.659, 0.222, -16.431], [3.783, 9.426, -16.409], [2.193, 4.592, -16.378], [5.183, 5.016, -16.349], [7.013, 7.023, -16.345], [0.728, 11.834, -16.335], [2.048, 7.378, -16.329], [5.45, 2.25, -16.314], [0.401, 2.555, -16.235], [6.754, 0.386, -15.121], [4.949, 7.727, -15.119], [0.19, 5.282, -15.095], [3.418, 2.91, -15.028], [1.909, 10.166, -14.929], [4.816, 10.553, -14.613], [0.118, 8.26, -14.548], [3.083, 5.637, -14.339], [6.354, 3.45, -14.338], [1.719, 0.871, -14.312], [7.625, 1.719, -13.39], [6.094, 8.967, -13.394], [4.863, 1.106, -13.344], [6.294, 6.273, -13.222], [1.11, 6.502, -13.216], [1.41, 3.571, -13.043], [4.272, 4.004, -12.985], [3.158, 8.289, -13.016], [7.87, 11.065, -12.699], [2.692, 11.25, -12.494], [7.985, 8.289, -12.083], [5.018, 10.472, -11.953], [4.195, 5.952, -11.512], [6.326, 3.592, -11.517], [0.268, 5.351, -11.341], [3.857, 2.243, -11.26], [7.867, 1.4, -11.146], [1.301, 10.265, -10.223], [6.584, 10.147, -9.966], [2.207, 5.994, -9.96], [6.198, 6.137, -9.969], [1.876, 2.012, -9.811], [5.82, 1.74, -9.631], [2.011, 8.164, -8.782], [6.09, 8.116, -8.59], [6.067, 4.018, -8.551], [1.987, 12.0, -8.5], [2.035, 4.048, -8.459], [5.944, 11.852, -8.293], [3.99, 8.069, -7.241], [0.083, 8.041, -7.181], [4.045, 4.019, -7.09], [0.025, 4.055, -7.076], [0.022, 0.021, -7.038], [3.903, 11.974, -7.0], [4.018, 2.003, -5.672], [4.016, 6.066, -5.73], [3.997, 9.961, -5.654], [8.028, 2.042, -5.66], [8.032, 6.067, -5.687], [8.043, 10.015, -5.682], [6.021, 10.034, -4.257], [6.021, 2.007, -4.257], [6.021, 6.021, -4.257], [2.007, 10.034, -4.257], [2.007, 2.007, -4.257], [2.007, 6.021, -4.257], [6.021, 0.0, -2.838], [6.021, 4.014, -2.838], [6.021, 8.028, -2.838], [2.007, 12.041, -2.838], [2.007, 4.014, -2.838], [2.007, 8.028, -2.838], [0.0, 8.028, -1.419], [0.0, 0.0, -1.419], [0.0, 4.014, -1.419], [4.014, 8.028, -1.419], [4.014, 0.0, -1.419], [4.014, 4.014, -1.419], [0.0, 10.034, 0.0], [0.0, 2.007, 0.0], [0.0, 6.021, 0.0], [4.014, 10.034, 0.0], [4.014, 2.007, 0.0], [4.014, 6.021, 0.0], [2.007, 6.021, 1.419], [2.007, 10.034, 1.419], [2.007, 2.007, 1.419], [6.021, 6.021, 1.419], [6.021, 10.034, 1.419], [6.021, 2.007, 1.419], [2.007, 8.028, 2.838], [2.007, 0.0, 2.838], [2.007, 4.014, 2.838], [6.021, 8.028, 2.838], [6.021, 0.0, 2.838], [6.021, 4.014, 2.838], [4.014, 4.014, 4.257], [4.014, 8.028, 4.257], [4.014, 0.0, 4.257], [8.028, 4.014, 4.257], [8.028, 8.028, 4.257], [8.028, 0.0, 4.257], [4.012, 6.013, 5.679], [4.046, 10.023, 5.684], [4.053, 2.013, 5.696], [7.981, 6.029, 5.667], [8.009, 10.035, 5.664], [8.022, 2.014, 5.68], [1.972, 6.066, 7.046], [2.001, 10.009, 7.046], [2.017, 2.0, 7.071], [6.002, 5.999, 7.142], [6.044, 10.044, 7.154], [6.052, 2.008, 7.168], [1.948, 4.061, 8.43], [2.143, 12.007, 8.421], [1.894, 8.032, 8.494], [5.928, 8.002, 8.57], [6.178, 0.008, 8.604], [6.039, 4.02, 8.649], [3.892, 4.264, 9.88], [4.098, 0.071, 9.937], [3.875, 8.199, 9.951], [0.262, 11.888, 9.975], [7.923, 7.906, 9.996], [0.095, 4.004, 10.045], [3.638, 2.222, 11.198], [1.052, 1.883, 11.313], [3.54, 6.214, 11.345], [0.211, 9.865, 11.382], [4.123, 10.179, 11.458], [7.843, 5.899, 11.694], [6.33, 1.246, 12.084], [2.015, 8.349, 12.738], [1.888, 5.597, 13.024], [6.304, 10.583, 13.048], [5.005, 2.856, 13.172], [3.249, 0.556, 13.218], [5.229, 5.756, 13.232], [8.01, 3.485, 13.218], [0.342, 0.724, 13.249], [3.488, 10.063, 13.714], [3.114, 3.792, 14.294], [1.315, 10.829, 14.296], [0.06, 6.236, 14.456], [4.9, 8.387, 14.547], [6.298, 1.232, 14.564], [3.001, 6.466, 15.054], [7.741, 8.837, 15.06], [6.087, 3.984, 15.102], [1.434, 1.718, 15.116], [4.717, 11.319, 15.273], [2.741, 9.257, 16.289], [2.575, 11.96, 16.322], [1.203, 4.379, 16.376], [7.428, 2.372, 16.343], [4.258, 2.006, 16.401], [4.166, 4.746, 16.39], [7.593, 11.587, 16.387], [5.829, 9.536, 16.47], [1.014, 7.167, 16.398], [6.026, 6.725, 16.448], [6.195, 4.037, 17.668], [7.868, 8.888, 17.652], [1.374, 1.626, 17.664], [3.001, 6.477, 17.652], [4.6, 11.294, 17.73], [8.005, 6.066, 18.312], [1.571, 10.902, 18.291], [3.126, 3.684, 18.329], [4.711, 8.469, 18.298], [6.363, 1.277, 18.285], [1.795, 8.159, 19.587], [3.37, 0.944, 19.613], [4.975, 5.748, 19.578], [6.606, 10.55, 19.58], [0.169, 3.336, 19.587], [5.151, 2.978, 19.582], [6.76, 7.786, 19.535], [0.339, 0.561, 19.578], [1.939, 5.385, 19.592], [3.553, 10.204, 19.601], [7.96, 6.094, 20.872], [1.545, 10.897, 20.861], [3.152, 3.676, 20.872], [4.76, 8.479, 20.853], [6.371, 1.265, 20.858], [6.214, 4.064, 21.499], [7.812, 8.85, 21.483], [1.378, 1.644, 21.504], [2.997, 6.464, 21.509], [4.616, 11.287, 21.498], [4.394, 1.98, 22.766], [5.968, 6.794, 22.783], [7.578, 11.602, 22.77], [1.169, 4.393, 22.769], [2.776, 9.202, 22.769], [0.994, 7.162, 22.795], [2.604, 11.983, 22.786], [4.199, 4.756, 22.784], [5.81, 9.555, 22.759], [7.408, 2.355, 22.787], [6.193, 4.082, 24.056], [7.788, 8.87, 24.051], [1.389, 1.659, 24.048], [3.004, 6.478, 24.087], [4.622, 11.246, 24.039], [7.972, 6.083, 24.706], [1.53, 10.899, 24.676], [3.177, 3.686, 24.706], [4.75, 8.48, 24.688], [6.359, 1.245, 24.704]]}}], "notes_on_the_results": {"notes": ["in cells 1, 2 and 3 the two interfaces together are rich in the semiconductor's anions, as the search could choose among a face's endings and add atoms; a real contact with fewer to draw on could have another barrier", "in 1 of its 3 cells the two crystals have mixed, so the interface isn't abrupt: the barrier there is that of the mixed layer found, and not of the contact's own crystal and face, and the interface energy includes the heat of that reaction, as far as this thin cell and short search let it go", "the search could add or remove atoms at the chemical potentials given, as if from a reservoir, and the interface energy includes what that gained; had the two crystals been their only source, with pure elements left over, the same cells would give 2.14 J/m², or less if those elements reacted in turn"]}, "run_times": ["structure search with the learned potential PET-MAD, 3 runs (174 to 213 atoms): 1,049 to 1,109 s each on 16 vCPUs (AMD EPYC).", "r²SCAN relaxation in our DFT code, 2 runs (174 to 184 atoms): 289 to 387 s each on 16 vCPUs (AMD EPYC, Intel Xeon).", "r²SCAN single point in our DFT code (174 atoms): 714 s on 16 vCPUs (AMD EPYC).", "r²SCAN single point in our DFT code, 2 runs (184 to 213 atoms): 169 to 221 s each on 60 vCPUs (Intel Xeon).", "r²SCAN relaxation in our DFT code (213 atoms): 596 s on 60 vCPUs (Intel Xeon)."]}